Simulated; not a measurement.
{"formula": "Nb2MoO8", "space_group": "P1", "property": "point defect", "of": {"defect": "Mo on Nb's site", "site": ["Nb", "1a", 0, 0, 0]}, "method": {"name": "HSE06 supercell at one k-point, with the atoms held where r²SCAN left them after a search in PBEsol, and corrected for its size", "program": "VASP 6.6.1, with our DFT code for the band gap and the permittivities, and pydefect 0.10.1 for the correction"}, "notes": ["Charges from +1 to −1 were calculated, in a supercell of 88 atoms whose images lie 11.1 Å apart. There, at one mean-value k-point, away from Γ, VASP relaxed eleven defect structures with PBEsol, and then, with r²SCAN, the best at each charge that the defect held. A relaxation stops, often at its first step in the second functional, once it is predicted to gain under 4 meV more in the first or 8 meV in the second, and that gain is counted. One that runs out of steps may have up to 50 meV left. The size correction (after Kumagai and Oba) uses a static permittivity of 11 to 36 by axis. Of two sites it is on the one that is lowest at a charge of +1, by 0.02 eV in PBEsol. Its other charges were started only there, and on another site its levels may differ.", "Only the nearest neighbours are listed, so longer bonds may be left out.", "In such a compound of Mo and Nb, HSE06's gap may be too wide as well as too narrow, and the levels' depths err with it.", "The remaining notes are on the crystal's structure and ground state.", "The gap in r²SCAN is typically 20 to 30% too narrow, by our tests."], "caution": "Some of these results are doubtful; see the notes after them.", "values": {"host_band_gap_eV": 3.29, "stable_charges": [1, 0], "further_charges_may_be_stable": true, "transition_levels": [{"charges": "+1/0", "above_valence_band_eV": 2.66, "below_conduction_band_eV": 0.64}]}, "structure": {"cell": {"a": 3.855, "b": 3.982, "c": 10.274, "alpha": 89.59, "beta": 79.19, "gamma": 89.85}, "sites": [["Nb", "1a", 0, 0, 0], ["Nb", "1a", 0.3686, 0.1323, 0.2625], ["Mo", "1a", 0.2764, 0.1532, 0.6317], ["O", "1a", 0.1059, 0.0658, 0.8135], ["O", "1a", 0.238, 0.5828, 0.6315], ["O", "1a", 0.2877, 0.0742, 0.4492], ["O", "1a", 0.3681, 0.5784, 0.2603], ["O", "1a", 0.4761, 0.0607, 0.0486], ["O", "1a", 0.7226, 0.0939, 0.6315], ["O", "1a", 0.8936, 0.072, 0.2135], ["O", "1a", 0.9983, 0.5542, 0.0014]], "relaxed_in": "r²SCAN", "starting_structure": "a calculated one from the Alexandria database"}, "ground_state": {"method": "r²SCAN", "program": "our DFT code", "energy_above_hull_meV_per_atom": 14, "magnetic_order": "none"}, "notes_on_the_results": {"notes": ["VASP then ran HSE06 on three of the defect's structures and on the perfect cell, with the atoms held. Those are the states that were stable in r²SCAN or might become so, with any other spin that lay lowest in PBEsol but that neither of the two could hold, and the hybrid hasn't tested any other charge. The valence-band top is the perfect cell's highest level, moved by r²SCAN's step from its k-point to the true top, and the gap of 3.3 eV is HSE06's by our DFT code.", "As the Fermi level rises through the gap, the defect's charge goes from +1 to 0. (+1/0) lies 2.66 eV above the valence-band top and 0.64 eV below the conduction-band bottom. No negative state was found to be stable in the gap (but no starting structure put a second electron into the first one's distortion).", "Counting from the valence-band top, the study from r²SCAN's energies, in the same gap, has (+1/0) at 2.51 eV. That study's energy at a charge of 0 isn't plain r²SCAN's, whose self-interaction tends to spread a carrier. The trapped electron's energy is taken from its orbital, as calculated in the same structure without that carrier.", "At a charge of +1, it has 4 O at 1.71 to 1.93 Å, where Nb had 4 O at 1.78 to 2.01 Å. At a charge of 0, with one unpaired electron and 69% of the atoms' spin on one Mo, it has 5 O at 1.70 to 2.05 Å, where Nb had 5 O at 1.78 to 2.18 Å.", "At a charge of +1, HSE06 leaves a force of 0.9 eV/Å, net of any in the perfect cell, on an atom, so that state might gain up to some tenths of an eV by relaxing. With self-interaction taken out, the study in r²SCAN traps an electron 0.79 eV from the conduction-band bottom, at a charge of 0. Methods can differ by half an eV or more on such a carrier, even on one structure.", "Where Mo has a partly filled d or f shell, its levels are less sure, since its structures and spins come from semilocal functionals, and a hybrid too can misplace such a shell. At a charge of −1 the extra electrons spread widely from each of the search's usual starting structures that settled in PBEsol, whose conduction band lies too low. So four distorted starting structures were relaxed again at a k-point where that band lies 0.17 eV higher. None gave a settled structure with those electrons localised in the gap. A DX centre isn't ruled out."], "on_the_method": {"known_error": "This sort of defect wasn't checked systematically, but donors' levels deeper than 0.1 eV were 0.3 eV from measured ones on average, and anion vacancies' 0.5 eV."}}, "run_times": {"this_property": ["Our DFT code, r²SCAN single point (11 atoms, 60 k-points): 9 s on 4 vCPUs (AMD EPYC).", "Our DFT code, HSE06 single point with band energies (11 atoms, 60 k-points, bands at 4 k-points): 82 s on 16 vCPUs (AMD EPYC).", "Our DFT code, r²SCAN single point with band energies (11 atoms, 128 k-points, bands at 4 k-points): 18 s on 4 vCPUs (AMD EPYC).", "Our DFT code, r²SCAN DFPT Γ-point phonons, permittivity and Born charges with their ground state (11 atoms, 112 k-points, further k-points of its own for the field's response): 43 s on 16 vCPUs (AMD EPYC).", "pydefect, finite-size charge corrections, 20 runs: 2 to 5 s each on 4 vCPUs (AMD EPYC), summing to 62 s.", "Its runs, timed or not, include those on the perfect crystal, and the semilocal search for the defect's structures."]}}